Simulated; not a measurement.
{"formula": "OsSi", "space_group": "P2_13", "property": "a U for most anions' p and metals' d shells, and the gap", "method": {"name": "ACBN0, starting from the crystal as relaxed in r²SCAN", "program": "Octopus 16.4; Quantum ESPRESSO 7.5", "run_in": "PBEsol+U by ACBN0", "as_run": ["Octopus calculated a U, less its J, for each shell below, from its own orbitals and occupations by ACBN0, self-consistently in PBEsol, without spin or spin–orbit coupling and with no atom moved."], "by_quantity": ["band gap: PBEsol with ACBN0's U's; with no U on a p shell"], "in_general": "ACBN0 gives most anions' p shells and most metals' filled or filling d shells a U, from their Hartree–Fock energy, self-consistently in PBEsol without spin–orbit coupling. Its orbitals aren't orthogonalised, which can change gaps by 1 eV. A magnet starts from its ground state's order, and its orbitals' states aren't searched. On 67 crystals, four magnetic, our tests missed measured gaps by 0.5 eV on average, and by up to 2.4. Octopus calculates the U's and the bands, and Quantum ESPRESSO checks the gap with the same U's. Our own scripts read the gaps from them."}, "notes": ["Octopus calculated a U, less its J, for each shell below, from its own orbitals and occupations by ACBN0, self-consistently in PBEsol, without spin or spin–orbit coupling and with no atom moved.", "The band edges were sought on the k-mesh, and at the ground state's own edges and nearest valleys.", "No p shell gets a U in this crystal, so a gap between s and p bands stays about as narrow as in plain PBEsol."], "structure": {"cell": {"a": 4.758}, "sites": [["Os", "4a", 0.1264, 0.1264, 0.1264], ["Si", "4a", 0.4145, 0.4145, 0.4145]], "relaxed_in": "r²SCAN", "starting_structure": "a measured one from the Crystallography Open Database"}, "values": {"band_gap_by_ACBN0_in_eV": "0.37 (with no U on a p shell)", "mean_U_of_the_most_electronegative_anion's_p_shell_by_ACBN0_in_eV": null}, "notes_on_the_results": {"notes": ["Hubbard U: Os 5d 5.96 eV. No other shell gets one. A state counts towards a U by its share on that shell, so the U is smaller, often by half, where the shell's band mixes with another.", "Band gap: those U's give 0.37 eV (Quantum ESPRESSO, which checks it, gives 0.38 eV). It is indirect, and the least direct one is 0.51 eV. In plain PBEsol, on the same structure, the gap is 0.50 eV."]}, "run_times": {"this_calculation": ["Octopus, PBEsol ACBN0 self-consistent DFT+U ground state with a second run without U (8 atoms, 4×4×4 k-mesh, 28×28×28 real-space grid): 5.3 min on 16 vCPUs (AMD EPYC)."]}}